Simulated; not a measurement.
{"formula": "Ag2CuAsO4", "space_group": "P1", "property": "surface energy and band edges", "of": {"face": "(0 0 1)", "terminations": ["half a plane of Cu, with half a plane of Ag at 0.10 Å and 2 O at 1.22 Å beneath it as cut", "half a plane of Ag, with half a plane of Cu at 0.11 Å and O at 1.00 Å beneath it as cut"]}, "method": {"name": "r²SCAN on a slab, with HSE06 for the band edges that are marked so", "program": "dft", "known_error": "We haven't tested such a face's values against measurement."}, "notes": ["The cut isn't flat, but goes round some atoms.", "The slab's two sides differ, so its energy and stress are their means, and any pair of numbers is in the order of the terminations.", "The slab is bare and stoichiometric. A learned potential (PET-OMat) chose its cut and starting positions, from which r²SCAN relaxed it, with its middle held. A reconstruction may have been missed.", "The remaining notes are on the crystal's structure and ground state.", "r²SCAN binds monovalent Cu in oxides too weakly against divalent Cu and the metal, by about 0.1 eV for each Cu atom in our test against measurement. So it makes Cu₂O unstable against CuO and Cu, though the real one is stable.", "r²SCAN puts Cu's and Ag's filled d levels too high, so such a compound's gap is typically 0.8 to 1.5 eV too narrow, and can close."], "caution": "Some of these results are doubtful; see the notes after them.", "structure": {"cell": {"a": 4.998, "b": 5.058, "c": 5.294, "alpha": 63.7, "beta": 64.95, "gamma": 85.22}, "sites": [["Ag", "1a", 0, 0, 0], ["Ag", "1a", 0.1661, 0.7502, 0.5344], ["Cu", "1a", 0.3814, 0.6061, 0.9755], ["As", "1a", 0.7407, 0.3126, 0.4837], ["O", "1a", 0.0924, 0.2628, 0.2618], ["O", "1a", 0.5272, 0.9908, 0.6308], ["O", "1a", 0.6147, 0.5976, 0.2576], ["O", "1a", 0.753, 0.3794, 0.7667]], "relaxed_in": "r²SCAN", "starting_structure": "a calculated one from the Alexandria database", "slab": {"atoms": 80, "thickness_A": 21.4, "surface_cell": {"a": 6.81, "b": 7.4, "gamma": 90.7}}}, "values": {"mean_surface_energy_J_per_m2": 0.47, "ionisation_energy_eV": null, "electron_affinity_eV": null, "mean_tensile_surface_stress_averaged_over_directions_N_per_m": -0.9, "outer_atoms_move_out_from_slab_middle_A": [{"Cu": -1.11}, {"Ag": -0.74}]}, "ground_state": {"method": "r²SCAN", "program": "dft", "energy_above_hull_meV_per_atom": 71, "magnetic_order": "none"}, "notes_on_the_results": {"notes": ["Once relaxed, the slab seems to have an electric field inside, which tilts its levels from one face to the other. So its levels are unreliable, and aren't given as values.", "Relaxing moves Cu atoms by up to 1.3 Å, so the values are of a face that has rearranged, and may no longer end as it was cut.", "The cut breaks 7.9 Ag–O (2.35 to 2.54 Å) and 7.9 Cu–O (1.90 to 2.24 Å) bonds per nm², besides 4.0 Ag–Ag (2.99 to 3.04 Å) and 2.0 Ag–Cu (2.76 Å) contacts, for the two new faces together."]}, "run_times": {"this_property": ["The learned potential PET-OMat, first guess at the structure, which DFT may not use (8 atoms): 10 s on 4 vCPUs (Intel Xeon).", "The learned potential PET-OMat, screening and relaxations of candidate slabs, 3 runs (at most 128 atoms): from 89 s (1 face) to 8.6 min (12 faces) on 16 vCPUs (Intel Xeon), summing to 12 min.", "r²SCAN single point, 3 runs: from 60 s (16 atoms, 195 k-points) to 3.1 min (48 atoms, 25 k-points, cell with vacuum) on 4 vCPUs, summing to 7.0 min.", "r²SCAN single point (48 atoms, 72 k-points, cell with vacuum): 7 s on one H100 GPU.", "r²SCAN single point, 23 runs: from 16 s (16 atoms, 192 k-points) to 6.0 min (48 atoms, 70 k-points, cell with vacuum) on 16 vCPUs, summing to 65 min.", "r²SCAN single point, 3 runs: from 27 s (8 atoms, 325 k-points) to 2.9 min (16 atoms, 900 k-points) on 4 vCPUs (Intel Xeon), summing to 3.9 min.", "r²SCAN single point (64 atoms, 36 k-points, cell with vacuum): 8 s on one H100 GPU.", "r²SCAN single point (48 atoms, 20 k-points, cell with vacuum): 44 s on 16 vCPUs (AMD EPYC).", "r²SCAN relaxation in a fixed cell, 2 runs (cell with vacuum): 6 s (48 atoms, 12 k-points, 7 steps) and 9 s (64 atoms, 8 k-points, 12 steps) on one H100 GPU.", "r²SCAN relaxation in a fixed cell (64 atoms, 18 k-points, cell with vacuum, 6 steps): 4.7 min on 16 vCPUs (AMD EPYC).", "r²SCAN relaxation in a fixed cell, 9 runs (cell with vacuum): from 55 s (48 atoms, 15 k-points, 6 steps) to 7.4 min (96 atoms, 18 k-points, 9 steps) on 16 vCPUs (AMD EPYC), summing to 27 min.", "r²SCAN single point with band energies, 3 runs (cell with vacuum): from 6.6 min (96 atoms, 36 k-points, bands at 17 k-points) to 7.7 min (80 atoms, 64 k-points, bands at 20 k-points) on 16 vCPUs (AMD EPYC), summing to 22 min.", "r²SCAN single point with band energies, 2 runs (8 atoms, bands at 1 k-point): 9 s (150 k-points) and 21 s (180 k-points) on 4 vCPUs (AMD EPYC).", "HSE06 single point with band energies (8 atoms, 150 k-points, bands at 2 k-points): 25 s on 16 vCPUs (AMD EPYC).", "HSE06 single point, 4 runs (cell with vacuum): from 2.5 min (48 atoms, 9 k-points) to 15 min (64 atoms, 8 k-points) on 16 vCPUs (AMD EPYC), summing to 26 min.", "Together these used 43 vCPU-hours and 30 s of an H100.", "These runs were for 5 cuts of its faces together."]}}